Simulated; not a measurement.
{"formula": "La2Ni3RuSi4", "space_group": "P-4m2", "property": "optical response and colour of a metal", "method": {"name": "r²SCAN", "program": "dft", "known_error": "In our tests on 21 metals, its reflectance near 633 nm missed the measured one by 4 percentage points in the median, but by 19 to 28 in copper, TiN and AuAl₂, and in an earlier test by 38 in VN."}, "notes": ["The spectrum is that of independent particles, without local fields or spin–orbit coupling. The free electrons' damping isn't calculated, but taken as 0.1 eV. The transitions between bands are smeared by 0.1 eV, and their lifetimes, which would smooth peaks and dips, are left out.", "A reflectance is a flat surface's at normal incidence, and the colour is that of its mirror reflection in daylight. They and ε are means over polarisations. The film is free-standing and has that mean ε, and the sunlight is AM1.5G. The sphere is far smaller than the wavelength, and a value for a range is a mean over photon energy.", "r²SCAN misplaces the f levels of La, so the transitions from or to them are unreliable.", "The lowest plasmon is taken as the first energy at which ε₁ rises through zero with an ε₂ under 2, or under 5 if that zero is sharp. The strongest peak of energy loss can lie far higher. Over 8 eV ε₁ often grazes zero, so the plasmon can be many eV wide, and another zero could have counted. Its energy hasn't been tested against measurement."], "structure": {"cell": {"a": 4.068, "c": 9.894}, "sites": [["La", "2g", 0, 0.5, 0.2597], ["Ni", "1a", 0, 0, 0], ["Ni", "2g", 0, 0.5, 0.6201], ["Ru", "1b", 0.5, 0.5, 0], ["Si", "1c", 0.5, 0.5, 0.5], ["Si", "1d", 0, 0, 0.5], ["Si", "2g", 0, 0.5, 0.8735]], "relaxed_in": "r²SCAN", "starting_structure": "a calculated one from the Alexandria database"}, "values": {"unscreened_plasma_energy_of_free_electrons_eV": 3.57, "least_unscreened_plasma_energy_over_polarisations_eV": 1.61, "polarisation_of_plasmon_and_onset": "across c", "lowest_plasmon_eV": 15.78, "interband_onset_eV": null, "reflectance_percent": {"450 nm": 47, "550 nm": 50, "633 nm": 49, "650 nm": 49}, "permittivity_at_633_nm": {"ε1": 2.0, "ε2": 17}, "interband_ε2": {"0.5 eV": 59, "0.75 eV": 46, "1 eV": 34, "1.25 eV": 26, "1.5 eV": 19, "2 eV": 17, "3 eV": 11, "5 eV": 9.6}, "colour_CIELAB": {"L*": 76, "a*": -2, "b*": 3, "C*": 4}, "sunlight_absorbed_by_an_opaque_piece_percent": 45, "daylight_through_a_10_nm_film_percent": 26, "width_of_hyperbolic_range_eV": 0.0, "absorption_of_a_small_sphere_in_water_um2_per_um3": {"400 to 700 nm": 17, "700 to 1350 nm": 6.3}, "mean_interband_ε2_from_800_to_2500_nm": 35}, "ground_state": {"method": "r²SCAN", "program": "dft", "energy_above_hull_meV_per_atom": 5, "magnetic_order": "none"}, "notes_on_the_results": {"notes": ["The free electrons' plasma energy is 3.57 eV (4.2 across c and 1.6 along c). The plasmon is given for light polarised across c, where the crystal conducts best. That polarisation's ε₁ first rises through zero at 1.49 eV, but with an ε₂ of 20 that is too damped to count as a plasmon. The lowest zero that is sharp, or has little loss, is the plasmon at 15.78 eV.", "Up to 8 eV, the mean ε₂ of the transitions between bands has a local peak of 63 at 0.4 eV. For light polarised across c, the ε₂ of the transitions between bands is already over 1 at 0.3 eV, the lowest energy that is looked at, so no onset is given. A clear window, in which it stays under 1 just above the plasmon, is looked for only where the plasmon lies under 5 eV.", "At 633 nm, depending on the polarisation, it reflects 51% across c and 43% along c, a contrast of 9 points by the unrounded values.", "The absorption of a small sphere of it in water has no strong, clear peak between 0.5 and 5 eV, but rises to 48 μm² per μm³ by 5 eV. The sphere's plasmon needs ε₁ near −3.5 and a small ε₂.", "From 2.34 eV to 3.04 eV, ε₁ is negative for one polarisation and positive for another, and that is the widest of several such stretches. But to count as hyperbolic it has to be larger in size than ε₂ in both, and no such range is 0.05 eV wide. Within that stretch it comes nearest at 2.72 eV, where ε is −2.8 + 13i across c and 2.7 + 11i along c."]}, "run_times": {"this_property": ["r²SCAN single point with independent-particle optics (10 atoms, 384 k-points, 192-point k-mesh for the optics, 150 bands, k·p interpolation between the k-points): 1.7 min on 4 vCPUs (AMD EPYC)."]}}